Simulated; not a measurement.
{"formula": "As2S3", "space_group": "P2_1/c", "property": "doping limits", "method": {"name": "r²SCAN+rVV10 supercells of the charged native defects, at one k-point, corrected for their size, and set against HSE06's band edges", "program": "VASP 6.6.1, with our DFT code for the band edges and the permittivity, and pydefect 0.10.1 for the correction", "known_error": "Where two crystals' limits differed by 0.75 eV or more, the one with the lower value had reached the higher measured carrier density in 26 of 26 p-type pairs, mostly against three oxides, and 36 of 47 n-type ones, and in wide gaps the limits can be too hopeful by 0.7 eV or more."}, "notes": ["The limits are from vacancies of As and S; interstitial As and S; the antisites S on As and As on S. Net charges are in brackets, with any spin. With its electrons paired, each is taken at its usual charges. Unpaired electrons are tried where one of those states has a level for them. A listed state needn't be the defect's stable one anywhere in the gap, and at a high charge may include carriers that the host traps beside it. The supercell has 60 atoms, and its images lie 9.6 Å apart. There, at one mean-value k-point, away from Γ, VASP relaxed 32 defect structures with PBEsol, and then, with r²SCAN+rVV10, each defect's best at each charge that it held. A relaxation stops, often at its first step in the second functional, once it is predicted to gain under 4 meV more in the first or 8 meV in the second, and that gain is counted. One that runs out of steps may have up to 50 meV left. The size correction (after Kumagai and Oba) uses a static permittivity of 5.7 to 12.7 by axis.", "A limit is the Fermi level at which the first of these native defects costs nothing, and says nothing of whether a dopant dissolves or is shallow.", "The remaining notes are on the crystal's structure and ground state.", "The gap in r²SCAN+rVV10 is typically 20 to 30% too narrow, by our tests."], "caution": "Some of these results are doubtful; see the notes after them.", "values": {"host_band_gap_eV": 2.72, "p_type_limit_above_valence_band_eV": null, "n_type_limit_below_conduction_band_eV": 0.35, "growth_for_these_limits": "the best for each doping"}, "structure": {"cell": {"a": 4.28, "b": 9.634, "c": 12.196, "beta": 110.07}, "sites": [["As", "4e", 0.0992, 0.3075, 0.2342], ["As", "4e", 0.3762, 0.179, 0.0129], ["S", "4e", 0.0569, 0.7061, 0.1224], ["S", "4e", 0.1672, 0.1028, 0.1517], ["S", "4e", 0.3865, 0.6222, 0.9007]], "relaxed_in": "r²SCAN+rVV10", "starting_structure": "a measured one from the Crystallography Open Database"}, "ground_state": {"method": "r²SCAN+rVV10", "program": "our DFT code", "energy_above_hull_meV_per_atom": 0, "magnetic_order": "none"}, "notes_on_the_results": {"notes": ["Aligned by the mean electrostatic potential, HSE06's valence-band top lies 0.35 eV below r²SCAN+rVV10's, and its conduction-band bottom 0.29 eV above r²SCAN+rVV10's, whose gap is 2.09 eV with the supercell's settings. The chemical potentials are bounded by the crystal's competing phases, calculated in our DFT code with r²SCAN+rVV10 at 0 K. Any lower form of its own formula is ignored.", "p-type limit: not settled, since the whole cell rearranged around interstitial As (5+), which might pin first. The structures that did settle put it at 0.13 eV or more, counted from the valence-band top into the gap. With the Fermi level at that value, interstitial As (3+) costs nothing. This is with chemical potentials, counted from the elements at 0 K, of −0.43 eV for As and 0.00 eV for S, in equilibrium with elemental S.", "In that growth, with the Fermi level at the valence-band top, the formation energies, in the order in which the donors would pin it, are −0.39 eV for interstitial As (3+), 0.01 eV for S on As (+), 0.02 eV for the S vacancy (2+), 0.23 eV for interstitial As (2+, spin 1/2) and 0.80 eV for the S vacancy (+, spin 1/2). Interstitial As (3+) has 6 S at 2.54 to 2.67 Å.", "n-type limit: 0.35 eV, counted from the conduction-band bottom into the gap. With the Fermi level there, the As vacancy (3−) costs nothing. This is in the growth that favours n-type doping most, with chemical potentials, counted from the elements at 0 K, of −0.12 eV for As and −0.21 eV for S, in equilibrium with solid As₄S₄ from the Materials Project.", "In that growth, with the Fermi level at the conduction-band bottom, the formation energies, in the order in which the acceptors would pin it, are −1.04 eV for the As vacancy (3−), −0.37 eV for the S vacancy (2−), −0.15 eV for As on S (−), −0.11 eV for interstitial S (2−), 0.01 eV for the As vacancy (2−, spin 1/2), 0.76 eV for the S vacancy (−, spin 1/2) and 1.26 eV for interstitial S (−, spin 1/2). Around the As vacancy (3−), its 3 nearest S (at first 2.25 to 2.30 Å away) move by up to 0.6 Å outwards and 0.4 Å inwards.", "HSE06 often falls short in a gap this wide. DD-RSH-CAM, a hybrid whose exact exchange follows the crystal's screening in r²SCAN, puts the band edges 3.0 eV apart, by our DFT code and without spin–orbit coupling. With its edges in place of HSE06's, the same defects would give an n-type limit of 0.55 eV. In our tests on four oxides and nitrides, published n-type limits lay within about 0.2 eV of DD-RSH-CAM's, and three p-type ones between the two hybrids'.", "Interstitial As (5+) and interstitial As (4+) are left out, since each doesn't hold that charge here, and takes electrons from the valence band or from distant atoms. Whether a defect holds a charge was tested only in PBEsol or r²SCAN, so a state that is left out might be held with the Fermi level between r²SCAN's band edge and HSE06's."]}, "run_times": {"this_property": ["Our DFT code, r²SCAN single point (20 atoms, 20 k-points): 9 s on 4 vCPUs (AMD EPYC).", "Our DFT code, r²SCAN single point (20 atoms, 84 k-points): 10 s on 16 vCPUs (AMD EPYC).", "Our DFT code, r²SCAN single point with band energies, 4 runs (20 atoms): from 6 s (20 k-points, bands at 37 k-points) to 14 s (20 k-points, bands at 72 k-points) on 16 vCPUs (AMD EPYC), summing to 38 s.", "Our DFT code, HSE06 single point with band energies (20 atoms, 24 k-points, bands at 1 k-point): 3.0 min on 16 vCPUs (AMD EPYC).", "Our DFT code, r²SCAN DFPT Γ-point phonons, permittivity and Born charges with their ground state (20 atoms, 45 k-points, 45-point k-mesh for the density and further k-points of its own for the field's response): 2.1 min on 16 vCPUs (AMD EPYC).", "pydefect, finite-size charge corrections, 44 runs: 2 to 3 s each on 4 vCPUs (AMD EPYC), summing to 2.1 min.", "Our DFT code, r²SCAN DFPT permittivity and Born charges with their ground state (20 atoms, 45 k-points, 45-point k-mesh for the density and further k-points of its own for the field's response): 67 s on 16 vCPUs (AMD EPYC).", "Our DFT code, RPA@r²SCAN dielectric matrix at one q-point with its ground state (20 atoms, 2 k-points, 1,970 empty bands, 150 eV screening cutoff): 2.2 min on 16 vCPUs (Intel Xeon).", "Our DFT code, DD-RSH-CAM single point (20 atoms, 24 k-points): 3.2 min on 16 vCPUs (AMD EPYC).", "Our DFT code, DD-RSH-CAM's screened stand-in single point with band energies (20 atoms, 24 k-points, bands at 1 k-point): 3.7 min on 16 vCPUs (AMD EPYC).", "Its runs, timed or not, include those on the perfect crystal, and any on an element, but not those behind its hull of competing phases."]}}